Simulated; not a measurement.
{"material": "Pd(001) on CoO-ended PtCoO₂(01−11) (delafossite structure)", "family": "metal films on metallic oxides", "design": {"metal": "Pd(001)", "substrate": "PtCoO2(01-11):CoO"}, "interface": "Pd(001) on CoO-ended PtCoO₂(01−11) (delafossite structure)", "metal_structure": "fcc", "model": "A clean film on a clean face, at 0 K. It is strained to a common cell with at least six of its atoms to a layer, and never to a smaller one or a multiple of that, even where the two lattices match, so it usually meets the face at many different sites. The work of adhesion is the work to part them, or twice the metal's surface energy if that is less. The contact angle follows from it by the Young–Dupré equation.", "method": "r²SCAN+rVV10 with PAW at 450 eV, in the DFT code. The learned potential PET-MAD searched for the face's reconstruction and the film's placing, and DFT relaxed the lowest that it found, with the ceramic's lower half held and the film's outer layers rigid. There is no dipole correction. Each material's crystal and surface energy, and an insulator's band edges, were calculated once beforehand, and aren't among this design's timed runs.", "check_against_measurements": {"summary": "No measurement of wetting was found for these crystals, so the values are unchecked. On insulating oxides and halides, the same method's changes were 0.73 J/m² off, against 0.84 for predicting none.", "properties": {}}, "warnings": ["This face's ending names its highest atoms, or an ionic crystal's highest cation, which needn't make up its whole outer plane.", "To fit the cell, the film is strained by over 7% in one direction, far more than a thick film would hold. The work to part is that strained film's, while the metal's surface energy, which sets the contact angle and caps the work of adhesion, is the unstrained one."], "caution": "Some of these results are doubtful; see the notes after them.", "work_of_adhesion_J_per_m2": 2.61, "work_to_part_J_per_m2": 2.61, "work_to_part_before_sides_relax_J_per_m2": 3.28, "work_to_part_by_PET_MAD_J_per_m2": 2.01, "given_back_as_sides_relax_J_per_m2": {"film": 0.51, "ceramic": 0.16}, "contact_angle_degrees": 76, "metal_surface_energy_J_per_m2": 2.1, "ceramic_surface_energy_mean_of_both_faces_J_per_m2": 2.37, "first_layer_above_highest_ceramic_atom_angstrom": 1.26, "first_layer_to_nearest_ceramic_atom": {"Pd–Co": {"least_angstrom": 2.26, "mean_angstrom": 2.9, "film_atoms": 14, "film_atoms_near_the_least": 5, "near_means_within_angstrom": 0.35}, "Pd–O": {"least_angstrom": 2.06, "mean_angstrom": 2.76, "film_atoms": 14, "film_atoms_near_the_least": 4, "near_means_within_angstrom": 0.35}, "Pd–Pt": {"least_angstrom": 2.56, "mean_angstrom": 3.19, "film_atoms": 14, "film_atoms_near_the_least": 7, "near_means_within_angstrom": 0.35}}, "in_the_top_angstrom_of_a_cell_of_the_bare_face": "2 Co, 3 O and 1 Pt", "area_angstrom2": 100.8, "film_principal_strains": [0.0455, -0.0905], "angle_as_laid_between_film_shortest_in_plane_bond_and_face_shortest_repeat_degrees": 29.0, "k_mesh": [5, 2, 1], "crystals": ["PtCoO₂ is indexed in R-3m, with a = 2.811 Å, c = 17.763 Å, as DFT relaxed it. It started from the Materials Project's entry mp-19210, which PET-MAD relaxed first."], "structure_relaxed_by_PET_MAD": {"cell_angstrom": [[0.439, 5.606, 0.0], [-17.765, 2.803, 0.0], [0.0, 0.0, 27.252]], "elements": ["Co", "Co", "O", "O", "Pt", "Pt", "O", "O", "Co", "Co", "O", "O", "Pt", "Pt", "O", "O", "Co", "Co", "O", "O", "Pt", "Pt", "O", "O", "Co", "Co", "O", "O", "Pt", "Pt", "O", "O", "Co", "Co", "O", "O", "Pt", "Pt", "O", "O", "Co", "Co", "O", "O", "Pt", "Pt", "O", "O", "Co", "Co", "O", "O", "Pt", "Pt", "O", "O", "Co", "Co", "O", "O", "Pt", "Pt", "O", "O", "Co", "Co", "O", "O", "Pt", "Pt", "O", "O", "Co", "Co", "O", "O", "Pt", "Pt", "O", "O", "Co", "Co", "O", "O", "Pt", "Pt", "O", "O", "Pd", "Pd", "Pd", "Pd", "Pd", "Pd", "Pd", "Pd", "Pd", "Pd", "Pd", "Pd", "Pd", "Pd", "Pd", "Pd", "Pd", "Pd", "Pd", "Pd", "Pd", "Pd", "Pd", "Pd", "Pd", "Pd", "Pd", "Pd", "Pd", "Pd", "Pd", "Pd", "Pd", "Pd", "Pd", "Pd", "Pd", "Pd", "Pd", "Pd", "Pd", "Pd", "Pd", "Pd", "Pd", "Pd", "Pd", "Pd", "Pd", "Pd", "Pd", "Pd", "Pd", "Pd", "Pd", "Pd"], "positions_angstrom": [[-8.209, 6.168, 14.196], [-8.556, 3.405, 14.073], [-3.619, 1.701, 13.947], [-3.428, 4.516, 13.922], [-5.601, 1.782, 13.628], [-5.402, 4.583, 13.658], [-7.601, 1.929, 13.452], [-7.379, 4.706, 13.419], [-2.236, 5.837, 13.359], [-2.446, 3.037, 13.391], [-15.038, 6.887, 13.339], [-15.236, 4.076, 13.355], [-17.018, 7.01, 13.035], [-17.22, 4.208, 13.036], [-1.45, 1.548, 12.733], [-1.238, 4.34, 12.722], [-14.342, 2.594, 12.656], [-14.123, 5.399, 12.65], [-9.078, 6.309, 12.475], [-9.315, 3.505, 12.372], [-11.046, 6.514, 12.206], [-11.274, 3.713, 12.156], [-12.992, 6.708, 11.906], [-13.218, 3.909, 11.909], [-8.346, 2.018, 11.743], [-8.127, 4.833, 11.732], [-2.955, 5.873, 11.612], [-3.178, 3.072, 11.62], [-4.948, 6.008, 11.312], [-5.167, 3.208, 11.313], [-6.936, 6.152, 11.081], [-7.16, 3.348, 11.076], [-2.225, 1.591, 10.962], [-2.006, 4.39, 10.958], [-15.111, 2.613, 10.875], [-14.895, 5.416, 10.872], [-17.08, 2.76, 10.585], [-16.861, 5.562, 10.584], [-0.851, 5.711, 10.282], [-1.072, 2.908, 10.282], [-13.726, 6.728, 10.156], [-13.949, 3.926, 10.156], [-9.059, 2.112, 10.011], [-8.841, 4.923, 10.005], [-11.038, 2.275, 9.75], [-10.818, 5.078, 9.75], [-13.007, 2.43, 9.48], [-12.787, 5.232, 9.48], [-7.674, 6.242, 9.348], [-7.894, 3.439, 9.348], [-3.0, 1.645, 9.217], [-2.78, 4.448, 9.217], [-4.97, 1.8, 8.974], [-4.75, 4.602, 8.974], [-6.936, 1.954, 8.698], [-6.716, 4.756, 8.698], [-1.615, 5.766, 8.533], [-1.835, 2.964, 8.533], [-14.471, 6.774, 8.41], [-14.691, 3.971, 8.41], [-16.448, 6.929, 8.209], [-16.667, 4.126, 8.209], [-0.876, 1.478, 7.899], [-0.656, 4.281, 7.899], [-13.736, 2.486, 7.626], [-13.516, 5.288, 7.626], [-8.399, 6.299, 7.599], [-8.619, 3.496, 7.599], [-10.42, 6.457, 7.448], [-10.639, 3.654, 7.448], [-12.31, 6.604, 7.067], [-12.529, 3.801, 7.067], [-7.585, 2.005, 6.96], [-7.365, 4.808, 6.96], [-2.328, 5.822, 6.787], [-2.547, 3.019, 6.787], [-4.332, 5.98, 6.63], [-4.552, 3.178, 6.63], [-6.264, 6.132, 6.308], [-6.484, 3.329, 6.308], [-1.513, 1.528, 6.148], [-1.293, 4.331, 6.148], [-14.582, 2.552, 6.06], [-14.363, 5.354, 6.06], [-16.44, 2.698, 5.924], [-16.221, 5.501, 5.924], [-0.187, 5.654, 5.5], [-0.406, 2.851, 5.5], [-14.068, 9.82, 15.452], [-14.533, 7.117, 15.399], [-16.843, 5.524, 15.465], [-17.146, 8.502, 15.425], [-19.135, 6.679, 15.626], [-19.762, 9.826, 15.707], [-21.547, 7.845, 15.911], [-22.564, 11.221, 15.956], [-24.097, 8.966, 15.828], [-25.453, 6.632, 16.127], [-27.354, 10.435, 15.535], [-27.816, 7.686, 15.442], [-29.699, 11.192, 14.53], [-12.359, 5.656, 14.51], [-12.229, 4.513, 17.164], [-13.265, 8.033, 17.595], [-14.583, 5.776, 17.73], [-15.655, 9.233, 17.656], [-17.046, 7.017, 17.712], [-18.045, 10.417, 17.661], [-19.497, 8.229, 17.809], [-20.945, 6.005, 17.778], [-21.996, 9.443, 17.845], [-23.527, 7.282, 17.884], [-24.526, 10.553, 17.916], [-26.237, 8.59, 17.663], [-27.131, 11.807, 17.815], [-28.728, 9.569, 17.671], [-13.693, 9.728, 19.806], [-15.15, 7.526, 19.806], [-16.607, 5.324, 19.806], [-17.625, 8.727, 19.806], [-19.082, 6.525, 19.806], [-20.1, 9.928, 19.806], [-21.557, 7.726, 19.806], [-22.575, 11.129, 19.806], [-24.032, 8.927, 19.806], [-25.489, 6.725, 19.806], [-26.507, 10.128, 19.806], [-27.964, 7.926, 19.806], [-28.982, 11.33, 19.806], [-12.675, 6.325, 19.806], [-12.166, 4.623, 21.752], [-13.184, 8.026, 21.752], [-14.641, 5.824, 21.752], [-15.659, 9.227, 21.752], [-17.116, 7.025, 21.752], [-18.134, 10.429, 21.752], [-19.591, 8.226, 21.752], [-21.048, 6.024, 21.752], [-22.066, 9.428, 21.752], [-23.523, 7.226, 21.752], [-24.541, 10.629, 21.752], [-25.998, 8.427, 21.752], [-27.016, 11.83, 21.752], [-28.473, 9.628, 21.752]]}, "structure_relaxed_by_DFT": {"cell_angstrom": [[0.439, 5.606, 0.0], [-17.765, 2.803, 0.0], [0.0, 0.0, 27.252]], "elements": ["Co", "Co", "O", "O", "Pt", "Pt", "O", "O", "Co", "Co", "O", "O", "Pt", "Pt", "O", "O", "Co", "Co", "O", "O", "Pt", "Pt", "O", "O", "Co", "Co", "O", "O", "Pt", "Pt", "O", "O", "Co", "Co", "O", "O", "Pt", "Pt", "O", "O", "Co", "Co", "O", "O", "Pt", "Pt", "O", "O", "Co", "Co", "O", "O", "Pt", "Pt", "O", "O", "Co", "Co", "O", "O", "Pt", "Pt", "O", "O", "Co", "Co", "O", "O", "Pt", "Pt", "O", "O", "Co", "Co", "O", "O", "Pt", "Pt", "O", "O", "Co", "Co", "O", "O", "Pt", "Pt", "O", "O", "Pd", "Pd", "Pd", "Pd", "Pd", "Pd", "Pd", "Pd", "Pd", "Pd", "Pd", "Pd", "Pd", "Pd", "Pd", "Pd", "Pd", "Pd", "Pd", "Pd", "Pd", "Pd", "Pd", "Pd", "Pd", "Pd", "Pd", "Pd", "Pd", "Pd", "Pd", "Pd", "Pd", "Pd", "Pd", "Pd", "Pd", "Pd", "Pd", "Pd", "Pd", "Pd", "Pd", "Pd", "Pd", "Pd", "Pd", "Pd", "Pd", "Pd", "Pd", "Pd", "Pd", "Pd", "Pd", "Pd"], "positions_angstrom": [[-8.198, 6.198, 14.214], [-8.566, 3.457, 14.078], [-3.621, 1.691, 13.946], [-3.431, 4.506, 13.913], [-5.607, 1.8, 13.606], [-5.404, 4.597, 13.625], [-7.603, 1.963, 13.437], [-7.375, 4.739, 13.401], [-2.232, 5.828, 13.349], [-2.446, 3.029, 13.379], [-15.044, 6.861, 13.323], [-15.251, 4.055, 13.342], [-17.016, 6.997, 13.005], [-17.222, 4.195, 12.996], [-1.461, 1.541, 12.708], [-1.246, 4.334, 12.704], [-14.35, 2.574, 12.644], [-14.138, 5.376, 12.631], [-9.087, 6.322, 12.471], [-9.322, 3.52, 12.366], [-11.056, 6.517, 12.191], [-11.285, 3.716, 12.146], [-13.006, 6.693, 11.891], [-13.233, 3.892, 11.891], [-8.356, 2.03, 11.745], [-8.136, 4.845, 11.731], [-2.967, 5.87, 11.603], [-3.191, 3.066, 11.608], [-4.951, 6.01, 11.318], [-5.17, 3.211, 11.314], [-6.936, 6.161, 11.084], [-7.159, 3.357, 11.077], [-2.229, 1.588, 10.96], [-2.01, 4.386, 10.959], [-15.12, 2.607, 10.859], [-14.903, 5.411, 10.85], [-17.078, 2.756, 10.587], [-16.859, 5.56, 10.58], [-0.848, 5.707, 10.287], [-1.07, 2.905, 10.286], [-13.731, 6.725, 10.152], [-13.954, 3.922, 10.152], [-9.07, 2.115, 10.007], [-8.851, 4.924, 10.001], [-11.038, 2.275, 9.75], [-10.818, 5.078, 9.75], [-13.007, 2.43, 9.48], [-12.787, 5.232, 9.48], [-7.674, 6.242, 9.348], [-7.894, 3.439, 9.348], [-3.0, 1.645, 9.217], [-2.78, 4.448, 9.217], [-4.97, 1.8, 8.974], [-4.75, 4.602, 8.974], [-6.936, 1.954, 8.698], [-6.716, 4.756, 8.698], [-1.615, 5.766, 8.533], [-1.835, 2.964, 8.533], [-14.471, 6.774, 8.41], [-14.691, 3.971, 8.41], [-16.448, 6.929, 8.209], [-16.667, 4.126, 8.209], [-0.876, 1.478, 7.899], [-0.656, 4.281, 7.899], [-13.736, 2.486, 7.626], [-13.516, 5.288, 7.626], [-8.399, 6.299, 7.599], [-8.619, 3.496, 7.599], [-10.42, 6.457, 7.448], [-10.639, 3.654, 7.448], [-12.31, 6.604, 7.067], [-12.529, 3.801, 7.067], [-7.585, 2.005, 6.96], [-7.365, 4.808, 6.96], [-2.328, 5.822, 6.787], [-2.547, 3.019, 6.787], [-4.332, 5.98, 6.63], [-4.552, 3.178, 6.63], [-6.264, 6.132, 6.308], [-6.484, 3.329, 6.308], [-1.513, 1.528, 6.148], [-1.293, 4.331, 6.148], [-14.582, 2.552, 6.06], [-14.363, 5.354, 6.06], [-16.44, 2.698, 5.924], [-16.221, 5.501, 5.924], [-0.187, 5.654, 5.5], [-0.406, 2.851, 5.5], [-14.037, 9.738, 15.426], [-14.461, 7.05, 15.343], [-16.801, 5.51, 15.436], [-17.104, 8.495, 15.38], [-19.088, 6.691, 15.615], [-19.758, 9.854, 15.687], [-21.502, 7.845, 15.876], [-22.564, 11.252, 15.916], [-24.051, 8.968, 15.814], [-25.427, 6.68, 16.105], [-27.359, 10.484, 15.545], [-27.816, 7.749, 15.516], [-29.728, 10.983, 14.484], [-12.357, 5.442, 14.464], [-12.252, 4.562, 17.273], [-13.242, 8.012, 17.554], [-14.625, 5.779, 17.687], [-15.633, 9.218, 17.624], [-17.05, 7.033, 17.667], [-18.019, 10.414, 17.619], [-19.492, 8.245, 17.776], [-20.928, 6.009, 17.737], [-22.005, 9.461, 17.786], [-23.501, 7.281, 17.859], [-24.532, 10.574, 17.86], [-26.194, 8.574, 17.672], [-27.116, 11.822, 17.784], [-28.682, 9.595, 17.659], [-13.69, 9.734, 19.739], [-15.147, 7.532, 19.739], [-16.605, 5.33, 19.739], [-17.622, 8.733, 19.739], [-19.08, 6.531, 19.739], [-20.097, 9.934, 19.739], [-21.555, 7.732, 19.739], [-22.572, 11.135, 19.739], [-24.03, 8.933, 19.739], [-25.487, 6.731, 19.739], [-26.505, 10.134, 19.739], [-27.962, 7.932, 19.739], [-28.98, 11.336, 19.739], [-12.672, 6.331, 19.739], [-12.163, 4.629, 21.685], [-13.181, 8.032, 21.685], [-14.638, 5.83, 21.685], [-15.656, 9.234, 21.685], [-17.114, 7.031, 21.685], [-18.131, 10.435, 21.685], [-19.588, 8.232, 21.685], [-21.046, 6.03, 21.685], [-22.064, 9.434, 21.685], [-23.521, 7.232, 21.685], [-24.539, 10.635, 21.685], [-25.996, 8.433, 21.685], [-27.014, 11.836, 21.685], [-28.471, 9.634, 21.685]]}, "notes_on_the_results": {"known_limit": "There is no Hubbard U, and no spin unless the metal is a magnet, so the oxide's metal ions at the cut face may be poorly described. ", "warnings": ["The first layer's atoms have moved sideways against one another by 0.5 Å in rms, so that layer has turned or rearranged under the rest of the film, and the results are for that structure. In PET-MAD this placing takes 2.01 J/m² to part, against a median of 2.01 for all 16.", "In every placing that PET-MAD tried, some atom left its layer, so this interface is not abrupt."]}, "run_times": ["search of a film's placings with PET-MAD (144 atoms): 187 s on 16 vCPUs (AMD EPYC).", "r²SCAN+rVV10 relaxation of a slab, 6 runs (56 to 144 atoms): 63 to 1,637 s each on 16 vCPUs (AMD EPYC, Intel Xeon)."]}